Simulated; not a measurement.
{"formula": "RbBaCrO4", "space_group": "Pnma", "property": "band gap", "method": {"name": "HSE06, without phonons or spin–orbit coupling", "program": "dft", "known_error": "In our tests on 44 magnetic insulators of 3d metals, HSE06 missed the measured gap, mostly an edge of absorption, by 0.7 eV on average, and was usually too wide."}, "notes": ["HSE06 can hold up moments and open a false gap in a compound that is really a metal, as many with one d electron or a mixed valence are.", "The remaining notes are on the crystal's structure and ground state.", "r²SCAN+U can choose the wrong magnetic order, or give one to a crystal that really has none."], "caution": "The crystal's structure or ground state is in some doubt; see the notes after the results.", "structure": {"cell": {"a": 7.884, "b": 5.899, "c": 10.393}, "sites": [["Rb", "4c", 0.1552, 0.25, 0.084], ["Ba", "4c", 0.4937, 0.25, 0.8069], ["Cr", "4c", 0.2293, 0.25, 0.4167], ["O", "4c", 0.0152, 0.25, 0.4259], ["O", "4c", 0.3007, 0.25, 0.5717], ["O", "8d", 0.2027, 0.5156, 0.8365]], "relaxed_in": "r²SCAN+U (U = 1 eV on Cr)", "starting_structure": "a guess, made by putting other elements into another crystal's structure, and relaxing or resizing it with learned potentials"}, "values": {"band_gap_eV": 2.15, "gap_type": "direct", "valence_top_at": "Γ", "conduction_bottom_at": "Γ", "least_direct_gap_eV": 2.15, "sizes_of_the_largest_moments_within_atomic_spheres_μB": {"Cr": 0.77}}, "ground_state": {"method": "r²SCAN+U", "program": "dft", "energy_above_hull_meV_per_atom": 0, "band_gap_eV": 0.4, "magnetic_order": "ferromagnetic", "kind_of_order_is_decided_in_this_method": false}, "notes_on_the_results": {"notes": ["Both edges belong to the majority spin.", "The remaining notes are on the crystal's structure and ground state.", "The magnetic order is undecided, since the lowest states are too close to rank with confidence.", "The gap depends on the order: in r²SCAN+U and on the same k-points, another state, with opposed spins and no net moment, has a gap that is 0.29 eV wider."]}, "run_times": {"this_property": ["HSE06 single point with band energies (28 atoms, 18 k-points, bands at 6 k-points, spin-polarised): 89 s on 16 vCPUs (Intel Xeon)."]}}